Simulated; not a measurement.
{"formula": "Li2PdP2O7", "space_group": "Imma", "property": "effective masses", "method": {"name": "r²SCAN without spin–orbit coupling or phonons, as the bare bands' conductivity masses, averaged over each edge's carriers at 300 K", "program": "The DFT code and BoltzTraP2 26.3.1"}, "notes": ["A carrier's mass is the harmonic mean over directions.", "The distance to the next band is the least at one k-point, among the states within 0.1 eV of the edge.", "Values are capped at 50 mₑ. A heavier mass is only rough, and the interpolation's noise can make it far too light.", "Coordinates of k are in the reciprocal axes of the conventional cell.", "The remaining notes are on the crystal's structure and ground state.", "A real form can lie above another if it is made at high pressure or temperature. DFT can also misrank two forms, as r²SCAN puts rutile above anatase, and hcp Co above bcc.", "In our tests on compounds of Rh, Ir, Pd, Pt or Au with oxygen or a halogen, the gap in r²SCAN was typically 30 to 50% narrower than HSE06's, which may itself be too wide."], "caution": "Some of these results are doubtful; see the notes after them.", "values": {"electron_mass_mₑ": 4.7, "electron_masses_by_direction_mₑ": {"along c": 2.9, "along a": 3.4, "along b": "over 50"}, "electron_density_of_states_mass_mₑ": 6.7, "effective_density_of_conduction_states_at_300_K_per_cm3": 4.4e+20, "conduction_bottom_at": "zone-boundary point k = (0, 0.5, 0.5)", "distance_to_the_next_conduction_band_eV": 0.24, "hole_mass_mₑ": 1.3, "hole_masses_by_direction_mₑ": {"along a": 0.44, "along c": "over 50", "along b": "over 50"}, "hole_density_of_states_mass_mₑ": 7.3, "effective_density_of_valence_states_at_300_K_per_cm3": 4.9e+20, "valence_top_at": "Γ", "distance_to_the_next_valence_band_eV": 0.69}, "structure": {"cell": {"a": 6.39, "b": 13.036, "c": 7.176}, "sites": [["Li", "8g", 0.25, 0.0212, 0.25], ["Pd", "4c", 0.25, 0.25, 0.25], ["P", "8h", 0, 0.1399, 0.5549], ["O", "4e", 0, 0.25, 0.6555], ["O", "8h", 0, 0.0585, 0.7019], ["O", "16j", 0.2003, 0.1352, 0.4352]], "relaxed_in": "r²SCAN", "starting_structure": "a measured one from the Crystallography Open Database"}, "ground_state": {"method": "r²SCAN", "program": "dft", "energy_above_hull_meV_per_atom": 7, "magnetic_order": "none"}, "notes_on_the_results": {"notes": ["Electrons, whose edge lies at the zone-boundary point k = (0, 0.5, 0.5): 2.90 mₑ along c, 3.40 along a and 870 along b, with a harmonic mean of 4.69. Their density-of-states mass, with all bands and valleys, is 6.72 mₑ. At the edge's own wavevector, the next band lies 0.43 eV higher. Among the states within 0.1 eV of the edge, that vertical distance falls to about 0.24 eV.", "Holes, whose edge lies at Γ: 0.44 mₑ along a, 170 along c and 19000 along b, with a harmonic mean of 1.33. Their density-of-states mass, with all bands and valleys, is 7.29 mₑ. At the edge's own wavevector, the next band lies 0.77 eV lower. Among the states within 0.1 eV of the edge, that vertical distance falls to about 0.69 eV.", "HSE06 puts the valence top at zone-boundary point k = (0, 1, 0), so the holes' masses may differ from these.", "The gap of these bands, 1.30 eV, is well under HSE06's with spin–orbit coupling, 2.96, so their edges may be other states than the real ones, or have other shapes.", "The remaining notes are on the crystal's structure and ground state.", "The crystal's relaxation moved far from the starting structure.", "Its volume ends 9% larger and its cell's c ends 23% longer than in the measured structure from which it began, which is beyond the usual error.", "The crystal lies 7 meV per atom above another structure of this formula, one built by analogy with a form of Na₂PdP₂O₇, in space group Imma too but with its atoms arranged differently."], "on_the_method": {"known_error": "We have no test on bands as narrow as its electrons', whose masses depend strongly on the functional, and whose real carriers often hop as small polarons."}}, "run_times": {"this_property": ["r²SCAN single point with band energies, 6 runs (24 atoms, 32 k-points): from 9 s (bands at 40 k-points) to 26 s (bands at 250 k-points) on 16 vCPUs (AMD EPYC), summing to 2.0 min.", "r²SCAN single point with band energies (24 atoms, 32 k-points, bands at 1 k-point): 12 s on 4 vCPUs (AMD EPYC).", "BoltzTraP2, band interpolation and Boltzmann transport (24 atoms, 3 bands, 727 irreducible k-points): 20 s on 4 vCPUs (AMD EPYC).", "Together these used 35 vCPU-minutes."]}}